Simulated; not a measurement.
{"formula": "Ag2ZnSiSe4", "space_group": "I-4", "property": "core-level shift in X-ray photoemission", "of": {"line": "Zn 2p", "reference": "zinc, in space group 194"}, "method": {"name": "r²SCAN without spin–orbit coupling, with a core electron taken out of one atom in a supercell of 64 atoms, and the valence electrons relaxed (ΔSCF). Our own script subtracts the reference crystal's result", "program": "VASP 6.6.1, with our DFT code and pydefect 0.10.1 for a charged supercell's images", "known_error": "In our tests on 31 lines of mostly covalent crystals with a gap and no oxygen or halogen, it missed the measured shifts by 0.3 eV on average, usually too high, and by about 0.9 in diamond, AlN and ZnS, while in ionic oxides most shifts were about 1 eV too high."}, "notes": ["The hole leaves the supercell charged. The screening part includes a correction of +0.25 eV for its periodic images, with the electrons' permittivity of 6.8 to 7.2 that our DFT code gives in r²SCAN.", "Counted from the valence band's top, as the known error's measurements of such crystals are too, a shift tells as much of that top as of the atom's charge. Counted from the Fermi level, as most spectra are, the line would lie higher by up to that top's real distance from the conduction band. The top is r²SCAN's, whose error differs between kinds of state, so a small shift between two crystals with unlike tops may be the functional's.", "A positive shift is a higher binding energy than the reference's. The initial-state part is from the level's depth in the ground state, and the screening part is positive where the hole is screened less well than in the reference. Satellites, vibrations and surfaces are left out.", "The level's depth is from the crystal's own cell, and the screening part from two runs of the supercell with the same settings, with the hole and without. There the hole's atom is a species of its own, and the others may have softer PAW files.", "The reference was calculated at its measured structure.", "The remaining notes are on the crystal's structure and ground state.", "r²SCAN puts Cu's and Ag's filled d levels too high, so such a compound's gap is typically 0.6 to 1.1 eV too narrow, and can close."], "structure": {"cell": {"a": 5.981, "c": 10.79}, "sites": [["Ag", "2a", 0, 0, 0], ["Ag", "2c", 0, 0.5, 0.25], ["Zn", "2b", 0, 0, 0.5], ["Si", "2d", 0, 0.5, 0.75], ["Se", "8g", 0.2096, 0.2645, 0.6295]], "relaxed_in": "r²SCAN", "starting_structure": "a calculated one, made by putting other elements into a structure from the Materials Project or the Crystallography Open Database and relaxing it with the learned potential PET-OMat"}, "values": {"binding_energy_from_the_valence_band_top_eV": 1021.45, "binding_energy_shift_eV": -0.35, "initial_state_part_eV": -1.4, "screening_part_eV": 1.05, "counted_from": "the valence band's top", "reference_counted_from": "the Fermi level"}, "ground_state": {"method": "r²SCAN", "program": "our DFT code", "energy_above_hull_meV_per_atom": 6, "magnetic_order": "none"}, "run_times": {"this_property": ["Our DFT code, r²SCAN DFPT permittivity and Born charges with their ground state (8 atoms, 5×5×5 k-mesh, further k-points of its own for the field's response): 24 s on 16 vCPUs (AMD EPYC).", "pydefect, image-charge correction: 2 s on 4 vCPUs (Intel Xeon).", "Its runs, timed or not, include those on its reference."]}}